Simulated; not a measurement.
{"formula": "Rb2SnBr6", "space_group": "I4/m", "property": "spin–orbit splittings at the band edges", "method": {"name": "r²SCAN with spin–orbit coupling", "program": "dft", "known_error": "In our tests on 11 semiconductors with no atom heavier than tellurium, r²SCAN's split-off energies were typically 5% under the measured ones (in Carrier and Wei, arXiv:cond-mat/0403409), while its gaps are usually too narrow, and its spin splittings have had only one test against measurement (Sakano et al., arXiv:1205.3005)."}, "notes": ["The bands, and so the gap, were made self-consistent with spin–orbit coupling, with no atom moved.", "The crystal has an inversion, which with time reversal keeps every level twofold, so no band's spins are split.", "The remaining notes are on the crystal's structure and ground state.", "The gap of a halide in r²SCAN+rVV10 is typically 25 to 35% too narrow, by our tests."], "values": {"r²SCAN_gap_without_the_coupling_eV": 1.63, "r²SCAN_gap_with_the_coupling_eV": 1.55, "valence_top_at": "Γ", "conduction_bottom_at": "Γ", "valence_spin_splitting_meV": 0, "valence_spin_splitting_coefficient_α_eV_Å": 0, "conduction_spin_splitting_meV": 0, "conduction_spin_splitting_coefficient_α_eV_Å": 0}, "structure": {"cell": {"a": 7.461, "c": 10.667}, "sites": [["Rb", "4d", 0, 0.5, 0.25], ["Sn", "2a", 0, 0, 0], ["Br", "4e", 0, 0, 0.2454], ["Br", "8h", 0.2314, 0.263, 0]], "relaxed_in": "r²SCAN+rVV10", "starting_structure": "a calculated one from the Open Quantum Materials Database"}, "ground_state": {"method": "r²SCAN+rVV10", "program": "dft", "energy_above_hull_meV_per_atom": 0, "magnetic_order": "none"}, "notes_on_the_results": {"notes": ["Without the coupling, neither edge is a threefold level that lies clear of the other bands, so no split-off energy is given."]}, "run_times": {"this_property": ["r²SCAN single point, 2 runs (9 atoms): 5 s (3×3×3 k-mesh) and 10 s (5×5×5 k-mesh) on 4 vCPUs (Intel Xeon).", "r²SCAN single point with band energies, 2 runs (9 atoms, 3×3×3 k-mesh): 8 s (bands at 11 k-points) and 16 s (bands at 54 k-points) on 4 vCPUs (Intel Xeon).", "r²SCAN+SOC single point with band energies (9 atoms, 3×3×3 k-mesh, with a search for the band edges over many further k-points): 10 s on 16 vCPUs (Intel Xeon).", "Together these used 5.3 vCPU-minutes."]}}